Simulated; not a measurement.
{"formula": "CeRuIn2", "space_group": "Cmcm", "property": "Mössbauer parameters", "of": {"nucleus": "99Ru"}, "method": {"name": "r²SCAN", "program": "dft", "known_error": "In our tests its isomer shifts missed 11 measured ones by 0.06 mm/s on average, of a range of 1.9."}, "notes": ["The parameters are for atoms at rest. Velocities are for the γ ray of 89.4 keV. The coupling is eQVzz, for the excited level's tabulated quadrupole moment Q of +231 mb (Stone, IAEA, INDC(NDS)-0833, 2021).", "The isomer shift is against Ru metal, from the density at the nucleus by a straight line that is fitted to the measured shifts of 11 sites. Four of those are complex ions, which we calculated in salts of our own choice. We haven't compared this nucleus's calculated couplings with measured ones.", "Spin–orbit coupling is left out, which can move the gradients at and beside Ce and In. In our tests it moved some heavy elements' by next to nothing, and Bi's in Bi₂Se₃ by over half.", "The remaining notes are on the crystal's structure and ground state.", "r²SCAN leaves the 4f electron of trivalent Ce at the Fermi level, which can make an insulator a metal. A partly filled 4f shell has several states in r²SCAN, and a calculation can end in one that is up to 0.1 eV per atom above the lowest."], "values": {"sites": {"Ru": {"isomer_shift_mm_per_s": -0.6, "quadrupole_coupling_mm_per_s": 1.55, "Vzz_1e21_V_per_m2": 20.0, "asymmetry": 0.14, "Vzz_axis": "along b (towards a neighbouring Ce)"}}}, "structure": {"cell": {"a": 4.779, "b": 9.811, "c": 7.664}, "sites": [["Ce", "4c", 0, 0.0564, 0.25], ["Ru", "4c", 0, 0.8326, 0.25], ["In", "8f", 0, 0.3508, 0.0447]], "relaxed_in": "r²SCAN", "starting_structure": "a calculated one from the Alexandria database"}, "ground_state": {"method": "r²SCAN", "program": "dft", "energy_above_hull_meV_per_atom": 0, "magnetic_order": "none"}, "notes_on_the_results": {"notes": ["By Löwdin's projections, Ru's d orbitals hold 7.43 electrons, and dxy + dx²−y² − (dxz + dyz)/2 − dz² is +0.25, with z along the axis of Vzz. These counts move charge from anions to cations, so they compare only between sites with like neighbours, and to about 0.03 electron. A positive imbalance makes Vzz more positive, but uneven p orbitals, which aren't counted, often outweigh it."]}, "run_times": {"this_property": ["r²SCAN single point with electric field gradients, 2 runs (8 atoms): 89 s (1,296 k-points) and 2.3 min (2,592 k-points) on 16 vCPUs (Intel Xeon).", "r²SCAN single point (8 atoms, 540 k-points): 2.1 min on 4 vCPUs (Intel Xeon).", "Together these used 69 vCPU-minutes."]}}